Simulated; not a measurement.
{"defect": "a vacancy of O", "place": "0.9 Å into the β-Ga₂O₃ from interface 1, β-Ga₂O₃(010) under amorphous SiO₂", "stack": "amorphous SiO₂ on β-Ga₂O₃(010)", "series": ["the O vacancy in a stack of amorphous SiO₂ on β-Ga₂O₃(010), by its depth at interface 1, β-Ga₂O₃(010) under amorphous SiO₂"], "model": "The clean cell has 280 atoms and is 12.2 × 11.6 Å in the plane. It repeats 12 Å of β-Ga₂O₃ and 13 Å of amorphous SiO₂, with no vacuum. The periodic stack has 12 Å of β-Ga₂O₃(010), at its own lattice, and 13 Å of amorphous SiO₂, with two abrupt interfaces and no hydrogen. The glass was melted and quenched between the crystal's faces, with springs to keep the crystal whole, on the learned potential NEP89, and then annealed on the learned potential PET-MAD, while a restraint kept the layers from polarising along the normal. This one was chosen from 10 that r²SCAN relaxed, by their energies, gaps, built-in fields and odd coordinations. r²SCAN aged it by keeping whichever of 350 local disturbances lowered it, and relaxed its atoms and its period. In r²SCAN the clean stack has filled states on the interfaces' O up to 0.9 eV over the crystal's valence edge, which can take a hole from a defect. It is one model of many possible local structures.", "method": "Plane-wave PAW DFT in our DFT code, with waves that fade out about a cutoff of 510 eV and end at 561, the one k-point (¼, ¼, ¼) and 0.01 eV of Gaussian smearing. The meta-GGA r²SCAN and the screened hybrid HSE06 each relaxed all the atoms, at a fixed lattice. The learned potential PET-MAD, which knows no charge, relaxed 50 starts near this site and proposed 20 forms. Rough neutral single points, and then the relaxed states' orbitals, suggested which charges could be stable with the Fermi level between about -0.5 and 5.8 eV on HSE06's scale below. No charge past ±4 was tried, nor past ±2 in a cell that differs from the clean one only by an O atom or an added H. r²SCAN relaxed the likeliest forms, and some that were built by rule, with the charge +2, +1 or 0. In each charge that it held, it also relaxed any new form among the lowest two that another learned potential found from those forms and 32 or more distortions. That search had two rounds, whose starts and forms are counted together, repeats included. The second had more and other distortions, and handed up to twice as many forms to r²SCAN. HSE06 relaxed the lowest of them and further starts, with the charge +2, +1 or 0. Each charge's lowest state was then solved again, in every functional, with a free spin and a search for lower electronic states. A charge counts only if it stays at the defect. Its periodic images are removed by this study's own solution of Komsa and Pasquarello's model, with a Gaussian charge and a fitted dipole between layers of calculated permittivity, lined up at the far atoms. As a check, HSE06 relaxed each state again in a cell of twice the area, without that search. A layer's band edges are calculated apart, in the same functional on a k-mesh, and lined up by the potential at its inner atoms. They are the bulk material's, and lack a thin layer's confinement, though a monolayer's are those of the lone sheet. A crystal's have r²SCAN's shift from spin–orbit coupling, which nothing else has, and a glass's lie in the tails of its bands. No energy has vibrations or temperature.", "known_errors": "Against 10 measured levels of dangling bonds at Si and SiC under SiO₂, HSE06 was 0.58 eV off on average (28% of the gap). That failed our check, as it did no better between like cases than predicting no change. On Si its +1/0 levels were on average 0.31 eV too low (28%), and its 0/−1 levels 0.13 eV too high (12%). On SiC those of a C adatom over a second-layer C, which may not be the measured centre, were 2.01 eV too high (62%). Against 46 measured levels of main-group defects in bulk crystals, placed in the middle of such stacks' channels, HSE06 gave a value for 43, and was 0.13 eV off on average (7% of the gap). That missed our marks, but beat predicting no change between like cases. Against 24 measured levels of transition metals placed likewise, HSE06 was 0.18 eV off on average (13% of the gap). That passed our check. Against 9 measured levels in insulators, which are less surely assigned, HSE06 gave a value for 7, and was 0.54 eV off on average (8% of the insulator's calculated gap), mostly too low. That missed our marks, but beat predicting no change between like cases. Against 36 measured valence offsets at insulators, HSE06 was 0.73 eV off on average (36% of their size), mostly too low. That missed our marks, but beat predicting no change between like cases. HSE06's isotropic hyperfine couplings were a median of 22% from 9 measured ones. That missed our marks, but beat predicting no change between like cases. This stack's HSE06 barrier for holes from β-Ga₂O₃ into amorphous SiO₂, as a mean over its interfaces, is 0.86 eV (86%) under the median of 3 laboratories' measurements, which span 0.8 eV. A 4×4 k-mesh moved r²SCAN's formation energies of seven defects by up to 0.03 eV (about 1%) in a stack on Si that is 12 Å wide, and a Si vacancy's by 0.18 eV (about 5%) in one of 11 Å. The search for forms had one round unless the method says two, and it can miss a lower one, above all in a glass. After one round, a harder search put some charge over 0.1 eV lower in r²SCAN in 18 of 70 random defects, by 0.55 eV on average (19% of those formation energies) and up to 1.3. After two, a third round did so in 8 of 50 others, by 0.47 eV on average (23% of those formation energies) and up to 1.0. A state with fewer than two unpaired electrons had our DFT code's light search for lower electronic states, and its standard one lowered none of 180 such states. In 139 defects, VASP's r²SCAN levels on the same structures differed by 0.02 eV on average (0.8% of the first layer's HSE06 gap).", "conventions": "Edges, levels and orbitals count from each functional's own valence edge of β-Ga₂O₃, where that layer comes nearest to the defect. A formation energy has the Fermi level there, and exchanges atoms with O₂ molecules. Atoms keep their numbers in the clean stack. The near atoms' places count from the defect's centre, with z across the layers. Each is at its periodic image nearest that, so a bond may cross the cell's edge. An IAO charge is an atom's charge in our DFT code's intrinsic atomic orbitals. A distortion includes any shift of whole layers against each other, which so small a cell can exaggerate.", "the_site_in_the_clean_stack_in_HSE06": {"atoms": [{"atom": "O220", "bonds_angstrom": ["Ga 1.807", "Ga 1.866", "Ga 1.915"], "bond_angles_degrees": [103.8, 122.3, 127.0], "iao_charge": -0.78}], "distances_between_its_neighbours_angstrom": [2.97, 3.22, 3.33]}, "band_edges_eV": {"HSE06": {"β-Ga₂O₃": {"valence": 0.0, "conduction": 4.19}, "amorphous SiO₂": {"valence": -0.53, "conduction": 6.94}}, "HISS": {"β-Ga₂O₃": {"valence": 0.0, "conduction": 5.35}, "amorphous SiO₂": {"valence": -0.55, "conduction": 8.0}}, "TASK": {"β-Ga₂O₃": {"valence": 0.0, "conduction": 4.22}, "amorphous SiO₂": {"valence": -0.6, "conduction": 7.89}}, "r²SCAN": {"β-Ga₂O₃": {"valence": 0.0, "conduction": 3.02}, "amorphous SiO₂": {"valence": -0.53, "conduction": 5.84}}, "G₀W₀ from HSE06, in the bulk crystal, on HSE06's scale, with no like correction to the defect's levels": {"known_error": "G₀W₀'s edges aren't shown to be better than the hybrids'. It has no vertex terms or vibrations, its gap of Si is 1.41 eV, or 26% over the 1.12 measured at room temperature, and a start from r²SCAN made seven crystals' gaps 6 to 15% narrower.", "β-Ga₂O₃": {"valence": -1.09, "conduction": 4.38}}}, "lowest held charges as the Fermi level rises through the gap of β-Ga₂O₃": {"HSE06": ["+2", "0"], "HISS": ["+2", "0"], "TASK": ["+2", "0"], "r²SCAN": ["+2", "0"]}, "charge_transition_levels": [{"charges": "+2/+1", "eV": {"HSE06": 3.09, "HISS": 3.81, "TASK": 2.23, "r²SCAN": 2.06}, "against β-Ga₂O₃": {"in the gap": ["HSE06", "HISS", "TASK", "r²SCAN"]}, "in_HSE06": {"both_charges_can_be_the_lowest": false, "mass_weighted_distortion_angstrom_root_u": 6.5, "from the edges of β-Ga₂O₃, eV": {"over_valence": 3.09, "under_conduction": 1.1}, "from the edges of amorphous SiO₂, eV": {"over_valence": 3.62, "under_conduction": 3.86}, "at the fixed atoms of charge +1": {"vertical_level_eV": 1.26, "relaxation_energy_eV": 1.83}, "eV in a cell of twice the area": 3.15}}, {"charges": "+2/0", "eV": {"HSE06": 2.85, "HISS": 3.58, "TASK": 2.07, "r²SCAN": 1.9}, "against β-Ga₂O₃": {"in the gap": ["HSE06", "HISS", "TASK", "r²SCAN"]}, "in_HSE06": {"both_charges_can_be_the_lowest": true, "mass_weighted_distortion_angstrom_root_u": 15.7, "note": "The two charges differ in their bonds, so the distortion and any relaxation energy include that rebonding, which may have a barrier.", "from the edges of β-Ga₂O₃, eV": {"over_valence": 2.85, "under_conduction": 1.35}, "from the edges of amorphous SiO₂, eV": {"over_valence": 3.37, "under_conduction": 4.1}, "eV in a cell of twice the area": 2.91}}, {"charges": "+1/0", "eV": {"HSE06": 2.6, "HISS": 3.34, "TASK": 1.91, "r²SCAN": 1.74}, "against β-Ga₂O₃": {"in the gap": ["HSE06", "HISS", "TASK", "r²SCAN"]}, "in_HSE06": {"both_charges_can_be_the_lowest": false, "mass_weighted_distortion_angstrom_root_u": 13.0, "note": "The two charges differ in their bonds, so the distortion and any relaxation energy include that rebonding, which may have a barrier.", "from the edges of β-Ga₂O₃, eV": {"over_valence": 2.6, "under_conduction": 1.59}, "from the edges of amorphous SiO₂, eV": {"over_valence": 3.13, "under_conduction": 4.34}, "at the fixed atoms of charge +1": {"vertical_level_eV": 4.46, "relaxation_energy_eV": 1.86}, "at the fixed atoms of charge 0": {"vertical_level_eV": 0.82, "relaxation_energy_eV": 1.78}, "eV in a cell of twice the area": 2.67}}], "U = E(q+1) + E(q−1) − 2E(q), in eV, by q": {"+1": {"HSE06": -0.49, "HISS": -0.48, "TASK": -0.32, "r²SCAN": -0.32}}, "charge_states": [{"charge": "+2", "formation_energy_eV": {"HSE06": -1.42, "HISS": -2.42, "r²SCAN": 0.63}, "in_HSE06": {"net_spin_moment_mu_B": 0, "atoms": [{"atom": "Ga63", "bonds_angstrom": {"O265": 1.754, "O266": 1.76, "O122": 1.799}, "bond_angles_degrees": [117.7, 120.5, 121.4], "iao_charge": 1.24, "iao_charge_in_the_clean_stack": 1.17}, {"atom": "Ga64", "bonds_angstrom": {"O144": 1.787, "O216": 1.823, "O205": 1.958, "O133": 1.966}, "bond_angles_degrees": [98.2, 99.8, 104.5, 106.3, 113.4, 134.5], "iao_charge": 1.22, "iao_charge_in_the_clean_stack": 1.19}, {"atom": "Ga54", "bonds_angstrom": {"O89": 1.849, "O156": 1.881, "O113": 1.925, "O125": 2.005, "O95": 2.007}, "iao_charge": 1.15, "iao_charge_in_the_clean_stack": 1.13}, {"atom": "O113", "bonds_angstrom": {"Ga53": 1.819, "Ga54": 1.925, "Ga48": 2.009}, "bond_angles_degrees": [100.9, 119.6, 120.7], "iao_charge": -0.76, "iao_charge_in_the_clean_stack": -0.75}], "distances_across_the_defect_angstrom": {"Ga64–Ga54": 4.05, "Ga63–Ga54": 4.07, "Ga63–Ga64": 4.41}, "new_bonds_angstrom": {"Ga64–O205": 1.96}, "broken_bonds_angstrom": {"Ga64–O113": 2.8}, "largest_move_of_a_host_atom_angstrom": {"within 5 Å": 1.08, "beyond": 0.24}, "included_correction_for_periodic_images_eV": 0.47, "near_atoms_angstrom": {"Ga54": [0.48, -1.45, -1.53], "Ga63": [0.74, 2.13, 0.38], "O156": [1.03, -2.35, 0.03], "O113": [-1.42, -1.72, -1.49], "O95": [-0.07, 0.04, -2.76], "O265": [-0.96, 2.53, 0.59], "O125": [2.32, -0.66, -1.36], "O122": [1.48, 2.02, -1.25], "O133": [-2.6, 0.54, -1.1], "Ga64": [-2.83, -0.46, 0.58], "O216": [-1.94, -1.81, 1.4], "O266": [1.81, 2.02, 1.77], "O144": [-2.78, 0.93, 1.7], "Ga47": [0.52, 1.81, -2.84], "Ga59": [2.93, -1.75, 0.01], "O258": [2.74, -1.28, 1.76], "Ga48": [-2.03, -0.37, -2.84], "Si189": [-2.0, 2.31, 1.84], "O89": [0.8, -2.53, -2.99], "Ga53": [-2.12, -3.4, -1.51], "O205": [-4.64, -1.16, 0.3]}}, "change of HSE06's formation energy in a cell of twice the area, eV": -0.11}, {"charge": "+1", "formation_energy_eV": {"HSE06": 1.67, "HISS": 1.39, "r²SCAN": 2.69}, "in_HSE06": {"net_spin_moment_mu_B": 1, "atoms": [{"atom": "Ga63", "bonds_angstrom": {"O266": 1.826, "O265": 1.888, "O122": 1.909}, "bond_angles_degrees": [103.1, 105.5, 107.2], "iao_charge": 0.86, "iao_charge_in_the_clean_stack": 1.17}, {"atom": "Ga64", "bonds_angstrom": {"O144": 1.788, "O216": 1.829, "O133": 1.977, "O205": 1.994}, "bond_angles_degrees": [95.4, 98.5, 101.9, 106.5, 112.0, 141.5], "iao_charge": 1.2, "iao_charge_in_the_clean_stack": 1.19}, {"atom": "Ga54", "bonds_angstrom": {"O89": 1.887, "O156": 1.893, "O113": 1.952, "O125": 2.013, "O95": 2.03}, "iao_charge": 1.08, "iao_charge_in_the_clean_stack": 1.13}, {"atom": "O113", "bonds_angstrom": {"Ga53": 1.826, "Ga54": 1.952, "Ga48": 2.03}, "bond_angles_degrees": [100.0, 119.1, 120.9], "iao_charge": -0.76, "iao_charge_in_the_clean_stack": -0.75}], "distances_across_the_defect_angstrom": {"Ga63–Ga54": 3.34, "Ga64–Ga54": 3.87, "Ga63–Ga64": 3.89}, "new_bonds_angstrom": {"Ga64–O205": 1.99}, "broken_bonds_angstrom": {"Ga64–O113": 2.64}, "largest_move_of_a_host_atom_angstrom": {"within 5 Å": 0.97, "beyond": 0.27}, "hirshfeld_spins": {"Ga63": 0.49, "Ga54": 0.1}, "hyperfine_couplings_MHz": [{"atom": "Ga63", "isotope": "Ga-69", "isotropic": 3085.0, "principal_values": [2997.1, 2998.7, 3259.1]}, {"atom": "Ga54", "isotope": "Ga-69", "isotropic": 173.1, "principal_values": [162.0, 162.7, 194.8]}, {"atom": "O122", "isotope": "O-17", "isotropic": -59.2, "principal_values": [-79.8, -49.2, -48.5]}, {"atom": "O265", "isotope": "O-17", "isotropic": -50.2, "principal_values": [-74.8, -38.0, -37.7]}], "localised_orbitals": [{"eV": 2.03, "spin": "up", "filling": 1.0, "share_on_the_near_atoms": 0.91, "largest_shares": {"Ga63": 0.47, "O265": 0.08, "Ga54": 0.08, "O122": 0.07}}, {"eV": 4.05, "spin": "down", "filling": 0.0, "share_on_the_near_atoms": 0.71, "largest_shares": {"Ga63": 0.3, "Ga54": 0.09, "O265": 0.05, "O122": 0.05}}], "included_correction_for_periodic_images_eV": 0.12, "near_atoms_angstrom": {"Ga63": [0.62, 1.49, 0.3], "Ga54": [0.48, -1.36, -1.44], "O156": [1.05, -2.36, 0.06], "O113": [-1.45, -1.69, -1.43], "O125": [2.36, -0.66, -1.34], "O95": [-0.06, 0.04, -2.81], "Ga64": [-2.74, -0.47, 0.52], "O265": [-0.86, 2.64, 0.53], "O122": [1.51, 2.04, -1.3], "O133": [-2.59, 0.56, -1.16], "O216": [-1.95, -1.84, 1.43], "O266": [1.73, 1.96, 1.66], "O144": [-2.68, 0.96, 1.6], "Ga47": [0.55, 1.81, -2.84], "Ga59": [2.95, -1.76, 0.03], "Si189": [-1.92, 2.36, 1.74], "Ga48": [-2.04, -0.35, -2.85], "O258": [2.79, -1.3, 1.79], "O89": [0.79, -2.5, -2.91], "Ga53": [-2.11, -3.39, -1.49], "O205": [-4.6, -1.15, 0.28]}}, "change of HSE06's formation energy in a cell of twice the area, eV": -0.05}, {"charge": "0", "formation_energy_eV": {"HSE06": 4.27, "HISS": 4.73, "r²SCAN": 4.43}, "in_HSE06": {"net_spin_moment_mu_B": 0, "atoms": [{"atom": "Ga63", "bonds_angstrom": {"O266": 1.841, "O122": 1.92, "O265": 2.047, "Ga64": 2.579}, "bond_angles_degrees": [86.7, 96.7, 99.2, 101.2, 128.0, 129.7], "iao_charge": 0.74, "iao_charge_in_the_clean_stack": 1.17}, {"atom": "Ga64", "bonds_angstrom": {"O144": 1.85, "O216": 1.872, "O133": 2.12, "Ga63": 2.579}, "bond_angles_degrees": [85.3, 90.4, 90.8, 102.6, 129.4, 138.7], "iao_charge": 0.89, "iao_charge_in_the_clean_stack": 1.19}, {"atom": "Ga54", "bonds_angstrom": {"O89": 1.866, "O156": 1.908, "O113": 1.929, "O125": 1.948, "O95": 2.046}, "iao_charge": 1.08, "iao_charge_in_the_clean_stack": 1.13}], "distances_across_the_defect_angstrom": {"Ga63–Ga64": 2.58, "Ga64–Ga54": 3.02, "Ga63–Ga54": 3.33}, "new_bonds_angstrom": {"Ga50–O265": 2.11, "Ga63–Ga64": 2.58}, "largest_move_of_a_host_atom_angstrom": {"within 5 Å": 0.38, "beyond": 0.15}, "localised_orbitals": [{"eV": 1.33, "spin": "both", "filling": 1.0, "share_on_the_near_atoms": 0.91, "largest_shares": {"Ga63": 0.28, "Ga64": 0.2, "O144": 0.1, "O133": 0.05}}], "included_correction_for_periodic_images_eV": 0.0, "near_atoms_angstrom": {"Ga63": [0.57, 1.36, 0.27], "Ga64": [-1.45, -0.23, 0.39], "Ga54": [0.55, -1.44, -1.53], "O113": [-1.36, -1.66, -1.44], "O156": [1.07, -2.42, 0.02], "O133": [-2.31, 0.71, -1.31], "O122": [1.52, 1.95, -1.29], "O125": [2.35, -0.7, -1.37], "O216": [-1.68, -1.8, 1.39], "O95": [0.02, -0.02, -2.91], "O144": [-2.41, 1.01, 1.37], "O265": [-0.77, 2.89, 0.44], "O266": [1.71, 1.92, 1.61], "Ga47": [0.59, 1.76, -2.84], "Ga59": [2.91, -1.78, 0.04], "O258": [2.66, -1.23, 1.78], "Si189": [-1.83, 2.47, 1.64], "O89": [0.8, -2.58, -2.98]}}, "change of HSE06's formation energy in a cell of twice the area, eV": 0.02, "higher_forms_without_the_electronic_search": {"r²SCAN": [{"eV_higher": 0.26, "net_spin_moment_mu_B": 0, "new_bonds_angstrom": {"Ga54–Ga63": 2.61, "Ga64–O205": 2.08}}]}}], "to_add_to_HSE06's_formation_energies_eV": {"with O from β-Ga₂O₃ that is in equilibrium with the element Ga": -3.27}, "agreement_of_the_functionals": {"formation_energies_of_one_sign": "2 of 3"}, "run_times": ["r²SCAN relaxation in our DFT code, 17 runs (279 to 280 atoms): 73 to 912 s each on 16 vCPUs (AMD EPYC, Intel Xeon).", "search of the defect's forms with the learned potential PET-MAD, 2 runs (279 atoms): 289 to 407 s each on 16 vCPUs (AMD EPYC).", "r²SCAN single point with a search for lower states in our DFT code, 4 runs (279 to 280 atoms): 136 to 800 s each on 16 vCPUs (AMD EPYC, Intel Xeon 6975P-C).", "r²SCAN rough single points on the proposed forms in our DFT code, 4 runs (279 atoms): 133 to 366 s each on 16 vCPUs (AMD EPYC 9755, Intel Xeon).", "relaxations with a learned potential, and not DFT, 6 runs (279 atoms): 7 to 19 s each on one shared H100.", "HSE06 relaxation in our DFT code, 3 runs (279 to 280 atoms): 368 to 521 s each on 16 vCPUs (AMD EPYC).", "HSE06 single point with a search for lower states in our DFT code, 7 runs (279 to 280 atoms): 768 to 5,267 s each on 32 vCPUs (AMD EPYC, Intel Xeon).", "HSE06 relaxation in our DFT code (279 atoms): 1,085 s on 32 vCPUs (AMD EPYC 9755).", "HISS single point with a search for lower states in our DFT code, 4 runs (279 to 280 atoms): 731 to 1,186 s each on 32 vCPUs (AMD EPYC, Intel Xeon).", "TASK single point with a search for lower states in our DFT code, 4 runs (279 to 280 atoms): 152 to 534 s each on 16 vCPUs (AMD EPYC, Intel Xeon, Intel Xeon 6975P-C).", "HSE06 relaxation in our DFT code, 4 runs (559 to 560 atoms): 33 to 96 s each on one H100."]}